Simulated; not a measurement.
{"material": "amorphous Si₆₆La₃₄ oxide", "family": "silicate glasses and oxynitrides", "design": {"base": "Si", "second": "La", "second_percent": 34, "third": null, "third_percent": 0, "fourth": null, "fourth_percent": 0, "nitrogen": 0}, "nominal_atomic_percent": {"La": 12.01, "O": 64.66, "Si": 23.32}, "method": "One cell of this glass, which learned potentials quenched from the melt and DFT then relaxed. One cell's values scatter about the glass's. Springs kept the hot anions from pairing. So fast a quench leaves more disorder than a real glass has, and the composition may really crystallise or unmix. VASP then calculated the cells in r²SCAN+rVV10 at one k-point, without spin. A learned potential proposes how the ions follow a strain or a field, and directions in which it slides are pinned. That can leave one cell's modulus a fifth too high. The moduli are Voigt's averages, an upper bound. Neighbours are counted within 1.32 times the cation's usual distance to its three nearest anions, and their means are over the cations. The mean bond length averages each kind of bond's median. The formation energy is from the elements' crystals and molecules, with no correction. The electrons' responses are plain r²SCAN's. The spectrum is of independent electrons on a finer mesh, with the empty bands raised by HSE06's shift. Tauc's line is fitted where α is 30,000 to 200,000 per cm, and no gap is given where it ends well below the cells' lowest transitions. The index is at 633 nm, from ε∞ in a finite field, with that spectrum's dispersion.", "check_against_measurements": {"summary": "Against measurements on dense films and bulk glasses of oxides and oxynitrides, this method's mean error, and its root-mean-square error in a change, were: density 1% low and 5% (45 cases); Young's modulus 18% low and 21% (29 cases); index 1% high and 3% (34 cases); dielectric constant κ 3% low and 37% (76 cases); Tauc gap 13% low and 23% (31 cases, and 1 with no value). Over amorphous materials of all sorts, they were 1% high and 2% for 50 bond lengths, and 1% high and 13% for 53 coordination numbers. No formation energy or thermal conductivity was compared.", "properties": {"density": {"bar": "met", "least_change_taken_as_resolved": "12%"}, "Young's modulus": {"bar": "missed, with an error in a change of 21% (23% among films), against a bar of 11% and 64% for predicting no change", "least_change_taken_as_resolved": "26%"}, "refractive index": {"bar": "missed, with an error in a change of 4.1% among films, against a bar of 3.5% and 19% for predicting no change", "least_change_taken_as_resolved": "7%"}, "dielectric constant κ": {"bar": "missed, with an error in a change of 37% (45% among films), against a bar of 15% and 90% for predicting no change", "least_change_taken_as_resolved": "57%"}, "Tauc gap": {"bar": "missed, with an error in a change of 23%, against a bar of 9% and 39% for predicting no change", "least_change_taken_as_resolved": "26%"}, "mean bond length": {"bar": "missed, with an error in a change of 2.7% among films, against a bar of 2% and 22% for predicting no change", "least_change_taken_as_resolved": "4%"}, "mean coordination number": {"bar": "missed, with an error in a change of 13% (15% among films), against a bar of 10% and 69% for predicting no change", "least_change_taken_as_resolved": "17%"}}}, "known_limit": "In the comparison with measurements, five of nine films with much La or Zr had a calculated κ of 1.6 to 1.8 times the measured one, though two of LaLuO₃ had a third too little. So a rise in κ that comes from adding either may not be real.", "atoms_in_the_cell": {"La": 12, "O": 64, "Si": 23}, "density_g_per_cm3": 4.06, "youngs_modulus_gpa": 62.323, "mean_coordination": 5.029, "mean_bond_length_angstrom": 2.056, "formation_energy_ev_per_atom": -3.273, "static_dielectric_constant": 10.849, "refractive_index": 1.731, "tauc_gap_ev": 6.403, "bulk_modulus_gpa": 63.63, "shear_modulus_gpa": 23.311, "electronic_dielectric_constant": 2.95, "hse06_gap_between_levels_at_gamma_ev": 5.665, "failures": [], "structure_from_the_learned_potential": {"cubic_cell_side_angstrom": 11.106, "positions_angstrom": {"La": [[6.387, 2.486, 4.053], [8.076, 5.569, 5.781], [4.813, 0.177, 7.276], [11.024, 11.04, 5.244], [3.831, 9.599, 11.026], [8.465, 8.977, 8.482], [9.836, 2.65, 3.112], [5.778, 6.834, 1.916], [2.588, 8.653, 5.877], [8.109, 9.092, 4.121], [1.051, 5.894, 3.383], [10.262, 10.022, 0.981]], "O": [[6.38, 0.066, 0.78], [1.763, 0.885, 3.217], [3.411, 5.529, 10.309], [8.855, 6.773, 3.811], [8.388, 10.046, 10.606], [6.418, 3.748, 6.142], [3.806, 2.935, 10.844], [4.519, 4.798, 1.712], [1.593, 10.01, 1.3], [4.257, 10.195, 5.131], [4.054, 4.577, 5.125], [8.928, 1.703, 5.106], [1.954, 7.7, 10.267], [1.169, 2.99, 1.749], [8.061, 9.218, 1.822], [8.541, 1.475, 7.829], [3.787, 10.306, 2.51], [7.818, 5.912, 1.495], [6.152, 5.24, 10.401], [2.424, 2.332, 8.594], [8.025, 7.025, 9.541], [1.644, 4.514, 6.377], [1.968, 3.412, 4.067], [7.352, 4.837, 8.177], [3.306, 6.868, 4.105], [10.637, 8.694, 9.875], [3.168, 2.331, 6.155], [3.755, 2.393, 2.34], [10.198, 4.909, 2.429], [6.605, 0.987, 6.013], [10.508, 1.305, 0.981], [8.888, 4.563, 10.168], [4.387, 6.897, 6.411], [10.27, 4.274, 5.462], [6.667, 8.13, 7.018], [4.768, 4.499, 8.246], [1.601, 9.605, 3.998], [5.977, 2.668, 1.173], [5.823, 8.857, 3.433], [9.971, 10.335, 3.408], [6.714, 10.939, 8.682], [1.743, 1.352, 10.879], [5.936, 0.386, 3.518], [1.633, 6.016, 1.262], [9.417, 7.325, 6.748], [4.205, 9.09, 7.765], [5.992, 6.153, 4.382], [5.99, 8.74, 0.19], [8.055, 1.72, 2.1], [7.731, 1.754, 10.445], [0.534, 2.25, 6.69], [3.758, 7.536, 0.902], [8.056, 4.255, 3.622], [0.777, 7.249, 7.93], [5.054, 7.034, 8.939], [0.098, 3.398, 10.491], [6.145, 2.354, 8.453], [3.921, 0.484, 9.68], [11.078, 6.021, 10.055], [0.664, 7.067, 5.332], [10.629, 4.31, 8.107], [2.114, 0.125, 6.944], [0.154, 9.247, 6.536], [8.76, 10.468, 6.218]], "Si": [[4.795, 5.546, 9.498], [4.994, 10.215, 3.684], [8.716, 5.53, 2.734], [0.118, 3.891, 6.67], [2.163, 10.4, 2.737], [10.442, 4.591, 9.713], [7.193, 9.742, 0.551], [8.184, 0.883, 6.303], [6.15, 3.804, 7.712], [7.646, 5.513, 9.698], [4.498, 6.165, 4.93], [2.658, 6.593, 0.207], [3.046, 1.78, 9.997], [4.506, 3.33, 1.159], [2.759, 3.751, 5.496], [7.333, 1.296, 8.94], [10.975, 7.65, 6.604], [0.541, 2.239, 0.392], [7.088, 1.535, 0.83], [2.004, 1.68, 7.179], [0.494, 7.471, 9.533], [5.195, 7.82, 7.532], [2.231, 2.379, 2.808]]}}, "structure_relaxed_by_dft": {"cubic_cell_side_angstrom": 11.092, "positions_angstrom": {"La": [[6.293, 2.569, 4.02], [8.067, 5.585, 5.797], [4.828, 0.206, 7.244], [11.025, 11.005, 5.245], [3.775, 9.599, 10.982], [8.459, 8.943, 8.463], [9.822, 2.65, 3.118], [5.773, 6.866, 1.91], [2.606, 8.634, 5.888], [8.086, 9.111, 4.11], [1.063, 5.871, 3.385], [10.225, 10.004, 0.971]], "O": [[6.362, 0.088, 0.775], [1.737, 0.881, 3.217], [3.388, 5.514, 10.307], [8.814, 6.783, 3.806], [8.364, 10.04, 10.577], [6.405, 3.769, 6.142], [3.797, 2.948, 10.837], [4.503, 4.808, 1.747], [1.552, 9.966, 1.307], [4.237, 10.219, 5.121], [4.053, 4.547, 5.098], [9.042, 1.674, 5.124], [1.967, 7.701, 10.244], [1.176, 3.001, 1.746], [8.01, 9.198, 1.799], [8.551, 1.484, 7.818], [3.76, 10.315, 2.492], [7.801, 5.912, 1.477], [6.128, 5.219, 10.406], [2.408, 2.34, 8.594], [8.012, 7.02, 9.576], [1.653, 4.498, 6.404], [1.951, 3.383, 4.088], [7.34, 4.836, 8.195], [3.299, 6.863, 4.107], [10.634, 8.675, 9.814], [3.174, 2.309, 6.161], [3.753, 2.395, 2.352], [10.179, 4.911, 2.439], [6.629, 1.037, 5.97], [10.497, 1.303, 0.988], [8.884, 4.545, 10.177], [4.385, 6.854, 6.407], [10.273, 4.276, 5.434], [6.714, 7.99, 6.989], [4.741, 4.475, 8.243], [1.607, 9.582, 4.014], [5.969, 2.696, 1.161], [5.807, 8.891, 3.429], [9.967, 10.298, 3.386], [6.723, 10.924, 8.642], [1.76, 1.334, 10.889], [5.881, 0.456, 3.498], [1.597, 6.038, 1.251], [9.442, 7.26, 6.792], [4.283, 9.085, 7.715], [5.985, 6.144, 4.355], [5.941, 8.758, 0.155], [8.034, 1.735, 2.112], [7.73, 1.76, 10.434], [0.534, 2.233, 6.676], [3.75, 7.535, 0.906], [8.03, 4.252, 3.619], [0.842, 7.219, 7.903], [5.035, 7.013, 8.932], [0.116, 3.376, 10.457], [6.144, 2.35, 8.446], [3.932, 0.498, 9.66], [11.08, 6.0, 10.018], [0.675, 7.036, 5.318], [10.591, 4.292, 8.085], [2.118, 0.1, 6.972], [0.149, 9.214, 6.531], [8.729, 10.439, 6.207]], "Si": [[4.775, 5.526, 9.497], [4.967, 10.25, 3.664], [8.69, 5.528, 2.73], [0.116, 3.876, 6.656], [2.137, 10.379, 2.738], [10.431, 4.569, 9.695], [7.152, 9.745, 0.528], [8.203, 0.897, 6.286], [6.141, 3.807, 7.716], [7.636, 5.502, 9.729], [4.493, 6.143, 4.917], [2.649, 6.593, 0.211], [3.047, 1.788, 9.99], [4.493, 3.346, 1.165], [2.756, 3.735, 5.509], [7.342, 1.297, 8.927], [10.989, 7.611, 6.601], [0.548, 2.234, 0.395], [7.076, 1.555, 0.833], [1.997, 1.661, 7.187], [0.515, 7.45, 9.498], [5.221, 7.768, 7.513], [2.223, 2.376, 2.814]]}}, "run_times": ["melt and quench on the learned potential PET-MAD-S 1.6, 3 runs (99 atoms): 3,609 to 3,661 s each on 4 vCPUs (Intel Xeon).", "r²SCAN+rVV10 relaxation in VASP, 6 runs (99 to 102 atoms): 369 to 3,489 s each on 16 vCPUs (AMD EPYC, Intel Xeon).", "r²SCAN response to a field in VASP, 4 runs (99 to 102 atoms): 1,218 to 2,830 s each on 16 vCPUs (AMD EPYC, Intel Xeon).", "r²SCAN response to a field in VASP (again, by damped steps, as the Born charges had missed their sum rule), 2 runs (99 atoms): 2,018 to 2,882 s each on 16 vCPUs (AMD EPYC).", "r²SCAN+rVV10 force constants in VASP, 4 runs (99 to 102 atoms): 503 to 2,065 s each on 16 vCPUs (AMD EPYC, Intel Xeon).", "r²SCAN+rVV10 elastic constants in VASP, 6 runs (99 to 102 atoms): 940 to 2,264 s each on 16 vCPUs (AMD EPYC, Intel Xeon).", "HSE06 levels in VASP, 4 runs (99 to 102 atoms): 183 to 372 s each on 16 vCPUs (AMD EPYC, Intel Xeon).", "r²SCAN optical spectrum in VASP, 4 runs (99 to 102 atoms): 599 to 1,083 s each on 16 vCPUs (AMD EPYC, Intel Xeon).", "melt and quench on the learned potential PET-MAD-S 1.6 (with VASP's single points, to correct its pressure), 3 runs (99 to 102 atoms): 5,631 to 5,683 s each on 4 vCPUs (AMD EPYC)."]}